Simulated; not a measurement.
{"step": "W(CH2)(CH3)5* → W(CH3)5* + CH2*", "face": "tetragonal WSi₂(112)", "about": "Part of a network of reactions for the thermal atomic layer deposition of WSi2 on itself. The slab was cut from the crystal at rev-vdW-DF2's lattice (a = 3.226, c = 7.858 Å), and is 8.4 Å thick, with its lowest 57% of atoms held and Si outermost. In rev-vdW-DF2 it had the lowest surface energy of 19 endings of 9 low-index faces that aren't polar, each in its smallest cell, at chemical potentials midway between those of the film's equilibria with its two neighbouring solids. In rev-vdW-DF2's tests of this slab with Cl, CO and an adatom, a finer k-mesh than the energies' moved an energy of adsorption by up to 0.005 eV (0.3%), a wider cell (where the site was the same) by 0.04 eV (2.4%), and more held layers by 0.09 eV (5.5%), where the percentages are of those energies' mean size. Its outer atoms shift off their symmetric places, in patterns that lie within 0.02 eV a cell of one another. The film is taken to be this form of the crystal, though it may grow in another, or be amorphous.", "method": "Plane-wave PAW DFT in our DFT code. rev-vdW-DF2 made the structures and vibrations, from starts that learned potentials proposed, and r²SCAN+rVV10, optB88-vdW and RPBE are single points on those structures. optB88-vdW is close kin to rev-vdW-DF2, so their agreement shows little, and RPBE has no dispersion, so it binds large fragments too weakly. A star marks what is adsorbed. Each fragment is alone in its cell on a clean face, where a film that grows is crowded and rough. Energies are electronic, with no zero-point energy unless they say so. The slab is W24Si60, with its lowest 48 atoms held, in a cell of 1.24 nm² by 27.5 Å, with a dipole correction. Its k-mesh is 2×2 shifted for structures and 3×3 for energies, which are extrapolated from a Gaussian smearing of 0.2 eV. Each energy had a search for lower electronic states. rev-vdW-DF2's also tested for a magnet, and the other methods have spin only where it found one. Wavenumbers are with the slab held still, so by the reduced mass the stretch of a bond to one of its atoms is too low, by up to about half where that atom is much the lighter. Reactants and products are each at their lowest found, and apart, from runs that aren't among those timed here. Atoms count as bonded within 1.22 times the sum of their covalent radii plus 0.1 Å, and hollows of different stacking aren't told apart.", "search": "The learned potential PET-MAD began 18 scans and 40 guesses with the bonds half made, and refined the lowest, which it also tried at 24 other places. Another learned potential climbed from 32 copies of the lowest tops. A second search began from a low pose of W(CH2)(CH3)5* that DFT had relaxed, and DFT also tried pulling that apart. DFT tried 2 of the lowest paths, and a lower one may exist. Moves between sites and conformers are taken to be faster than the step. One calculator jumped between all these structures, which is the likely cause of any warning on its trajectory's energy.", "known_errors": ["Against 15 barriers of small molecules on Ru, Rh, Ir and NiAl, derived from measurements (three are those of functionals that match molecular beams, one of them RPBE), the mean absolute error was 0.41 eV (46% of the mean size) in rev-vdW-DF2, 0.50 (55%) in r²SCAN+rVV10, 0.35 (39%) in optB88-vdW and 0.16 (18%) in RPBE. On average rev-vdW-DF2 put the 7 from the gas 0.56 eV (77%) too low, the 5 splittings on the surface 0.29 eV (31%) too low and the 3 recombinations 0.28 eV (22%) too high. In rev-vdW-DF2, 29 differences between them of over 0.2 eV (0.87 on average) were 58% off, and 86% had the right sign. So rev-vdW-DF2 missed our pass mark (0.2 eV and 25%, with differences under 50% off and 85% right in sign). RPBE met it. Trends between faces are barely tested. No measured case had a halogen, a precursor or a large ligand, or was on Mo or a silicide.", "In all 26 whole reactions that were checked against tabulated enthalpies (of metal halides, carbonyls and RuO₄), all four methods put the way from the gaseous precursor to the film too far uphill, by a mean 1.6 to 1.9 eV a molecule (47% to 57% of the mean size). Their spread doesn't show this error, and how it's shared among the steps is unknown.", "A random 162 steps were searched again on PET-MAD alone, about three times as hard and from another seed. In rev-vdW-DF2 its top was over 0.1 eV lower (about 14% of a typical barrier) in 24, and that much higher in 11. Only 10 of the lower ones were converged saddles that lead to the products, and those were at most 0.5 eV lower.", "As a test of the program alone, VASP made r²SCAN+rVV10 single points on the same structures for 1099 steps of smaller fragments without spin. Its barriers differed from our DFT code's by a mean 0.004 eV (0.6% of their mean size), and by at most 0.03."], "outcome": "On the lowest proposed path DFT found no saddle, and its start relaxed straight to the products. The top is no stationary point: DFT relaxed it with its reacting coordinates held where PET-MAD's path was highest, and with springs on any other bond within the adsorbate that was about to part.", "top_above_the_reactants_eV": {"r²SCAN+rVV10": 0.16, "optB88-vdW": 0.43, "RPBE": 0.98}, "reaction_energy_eV": {"rev-vdW-DF2": -0.53, "r²SCAN+rVV10": -0.62, "optB88-vdW": -0.27, "RPBE": 0.17, "range": "0.79 eV, 199% of their mean size (0.35 eV without RPBE)", "signs": "differ, but only by RPBE's"}, "rates": {"about": "By transition-state theory, at kT/h over the highest in free energy of the top and the two sides, with no tunnelling, diffusion or count of equivalent paths. Where two fragments meet, a constant is per site, and is to be multiplied by both coverages. The adsorbate's atoms vibrate harmonically on a rigid slab, with imaginary modes and those under 50 cm⁻¹ raised to that, which understates the entropy of what is loosely bound.", "°C": [200, 300, 400], "forward": {"rev-vdW-DF2_zero_point_change_to_the_top_eV": 0.0, "rev-vdW-DF2_prefactor_over_the_top_at_300_°C_per_s": "7.5e+10", "log10_rate_constant_per_s": {"rev-vdW-DF2": [7.5, 8.1, 8.4], "r²SCAN+rVV10": [9.1, 9.4, 9.6], "optB88-vdW": [6.3, 7.1, 7.6], "RPBE": [0.4, 2.2, 3.5], "range": [8.7, 7.2, 6.1], "range_without_RPBE": [2.8, 2.3, 2.0]}}, "backward": {"rev-vdW-DF2_zero_point_change_to_the_top_eV": -0.02, "rev-vdW-DF2_prefactor_over_the_top_at_300_°C_per_s": "2.5e+12", "log10_rate_constant_per_s": {"rev-vdW-DF2": [3.6, 5.1, 6.2], "r²SCAN+rVV10": [4.2, 5.6, 6.7], "optB88-vdW": [5.2, 6.5, 7.4], "RPBE": [3.9, 5.4, 6.5], "range": [1.6, 1.4, 1.2], "range_without_RPBE": [1.6, 1.4, 1.2]}}}, "in_rev-vdW-DF2": {"apart": {"W(CH2)(CH3)5*": "C to 1 Si", "W(CH3)5*": "W to 3 Si and 1 W; C to 1 Si (×2)", "CH2*": "C to 2 Si"}, "along_the_path": {"top": {"eV_against_the_top_on_the_structures_mesh": 0.0, "parting_W1–C2_Å": 2.77, "bonded": "W to 3 Si; C to 1 Si and 1 W; C to 1 Si (×2)"}, "after": {"eV_against_the_top_on_the_structures_mesh": -0.33, "parting_W1–C2_Å": 3.88, "bonded": "W to 3 Si; C to 1 Si and 1 W; C to 1 Si (×2)"}}, "at_the_top": {"bonds_to_the_slab_Å": {"W1–Si(s)": [2.6, 2.73, 2.74], "C2–Si(s)": [1.87], "C2–W(s)": [2.28], "C9–Si(s)": [1.94], "C21–Si(s)": [1.91]}, "own_bonds_Å": {"W1–C5": 2.22, "W1–C9": 2.55, "W1–H10": 2.04, "W1–C13": 2.24, "W1–C17": 2.19, "W1–C21": 2.54, "W1–H22": 2.06}, "bader_charge_e": -2.08, "bader_charges_e": {"W1": 1.34, "C2": -1.06, "C5": -0.33, "C9": -0.71, "C13": -0.3, "C17": -0.35, "C21": -0.78}, "work_function_eV": {"clean": 4.63, "with_it": 4.32}, "d_band_centre_of_the_bonded_atoms_when_clean_eV": -0.31, "moment_of_the_cell_μB": 0.9, "largest_move_of_a_slab_atom_Å": 0.99, "wavenumbers_cm-1": "42 70 87 96 115 123 148 170 177 200 222 256 262 296 314 323 325 330 401 429 445 463 473 500 522 527 610 661 668 691 701 705 729 737 740 752 767 868 891 1175 1188 1214 1282 1285 1288 1294 1307 1380 1385 1400 1405 1413 1417 1432 1435 2604 2634 2820 2888 2895 2905 2925 2953 2955 2965 2969 2977 2979 2994 3008 3047 3048", "structure_Å": "W1 0.00 0.00 2.08; C2 -0.54 2.40 0.80; H3 0.44 2.04 1.20; H4 -0.90 3.16 1.52; C5 1.83 1.16 2.56; H6 1.50 2.13 2.97; H7 2.48 1.37 1.69; H8 2.46 0.68 3.32; C9 1.94 -1.65 2.08; H10 1.38 -1.22 2.97; H11 1.78 -2.73 2.21; H12 2.98 -1.36 2.27; C13 0.03 0.15 4.32; H14 0.93 -0.32 4.74; H15 0.06 1.21 4.62; H16 -0.83 -0.32 4.82; C17 -0.88 -1.95 2.57; H18 -1.95 -1.89 2.26; H19 -0.46 -2.80 2.03; H20 -0.86 -2.18 3.65; C21 -2.39 0.78 2.43; H22 -1.64 0.49 3.23; H23 -3.19 0.04 2.50; H24 -2.71 1.77 2.80; Si(s) -0.77 -0.84 -0.41; Si(s) -1.86 1.09 0.63; Si(s) 1.61 -1.20 0.23; W(s) 0.16 3.32 -1.16"}}, "doubts": ["Some of these results are doubtful; see the notes after them."], "notes_on_the_results": {"doubts": ["CH2* moves distant atoms of the slab by up to 0.41 Å, so its energy may include a change of the face itself.", "The top moves an atom of the slab by 0.99 Å, so it doesn't simply lie on the face as that was cut."]}, "run_times": ["a search for a fragment's poses with the learned potential PET-MAD (108 atoms): 1,855 s on 16 vCPUs (AMD EPYC).", "a search for a step's saddles with the learned potential PET-MAD, 2 runs (108 atoms): 1,829 to 2,055 s each on 16 vCPUs (AMD EPYC).", "rev-vdW-DF2 search for a saddle and its ends in our DFT code, with the learned potential PET-MAD choosing the steps, 5 runs (108 atoms): 686 to 2,145 s each on 16 vCPUs (AMD EPYC).", "rev-vdW-DF2 relaxation of a slab in our DFT code (84 atoms): 26 s on 16 vCPUs (AMD EPYC).", "rev-vdW-DF2 single point on a slab in our DFT code, with a search for lower electronic states, 2 runs (84 atoms): 15 to 298 s each on 16 vCPUs (AMD EPYC).", "r²SCAN+rVV10 single point on a slab in our DFT code, with a search for lower electronic states (84 atoms): 90 s on 16 vCPUs (AMD EPYC).", "optB88-vdW single point on a slab in our DFT code, with a search for lower electronic states (84 atoms): 30 s on 16 vCPUs (AMD EPYC).", "RPBE single point on a slab in our DFT code, with a search for lower electronic states (84 atoms): 39 s on 16 vCPUs (Intel Xeon).", "searches for saddles and their ends with a learned potential, and not DFT (108 atoms): 11 s on one shared H100.", "rev-vdW-DF2 single point on a slab in our DFT code, with a search for lower electronic states (108 atoms): 194 s on 32 vCPUs (AMD EPYC).", "r²SCAN+rVV10 single point on a slab in our DFT code, with a search for lower electronic states (108 atoms): 213 s on 32 vCPUs (AMD EPYC).", "optB88-vdW single point on a slab in our DFT code, with a search for lower electronic states (108 atoms): 171 s on 32 vCPUs (Intel Xeon).", "RPBE single point on a slab in our DFT code, with a search for lower electronic states (108 atoms): 143 s on 32 vCPUs (AMD EPYC).", "rev-vdW-DF2 force constants of an adsorbate by finite differences in our DFT code, 4 runs (108 atoms): 1,077 to 1,280 s each on 16 vCPUs (AMD EPYC)."]}